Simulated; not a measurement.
{"formula": "Ge4Se3S", "space_group": "P-1", "property": "a dopant's or impurity's charge states, levels and formation energy", "of": {"defect": "O on S's site"}, "series": ["Guests on S's site in Ge4Se3S (P-1)", "O on S's site in different crystals"], "results": {"r²SCAN+rVV10": {"method": {"name": "r²SCAN+rVV10 supercell at one k-point, searched from several starting structures in PBEsol, corrected for its size, and set against HSE06's band edges, with the energies of the states that are stable or nearly so from a larger supercell of 144 atoms at four k-points", "program": "VASP 6.6.1 for the supercells and the alignment of the band edges, and our DFT code for the host's permittivities, gap in HSE06 and competing phases, with our own scripts for the search, the relaxations and the size correction", "known_error": "As it's run here, against 16 measured levels of s and p elements on a site (12 in Si or Ge), this method was 0.09 eV off on average, or 7% of the gap (34% at worst), where guessing mid-gap is 31% off. That passed our mark. It gave no value for 2 more. The tests of the method as it's run here weren't blind: the calculation, and our rules for which values count, were refined after results on those cases had been seen, though nothing was fitted to them. Formation energies were checked only for 8 interstitial 3d metals in Si, and were 0.43 eV (16%) from measured ones on average, and mostly too low.", "formation_energies": "They are VASP's, all raised by 0.13 eV, which is our DFT code's difference from it on single points at a charge of 0, each with its own elements. That is because VASP's PAW files here are lighter."}, "values": {"host_band_gap_in_HSE06_eV": 1.46, "stable_charges": [0], "transition_levels": [], "formation_energy_with_fermi_level_at_valence_band_top_eV": {"0": 1.14}, "formation_energy_with_fermi_level_in_mid_gap_eV": 1.14, "growth_for_these_energies": {"favours_the_defect": "most", "chemical_potentials_from_elements_at_0_K_eV": {"O": -2.85, "S": -0.6}, "in_equilibrium_with": ["the phases into which the crystal would decompose, in its place", "solid GeS₂ from the Materials Project", "solid GeO₂ from the Materials Project"]}}, "bader_charges": {"method": "Bader's partition of r²SCAN+rVV10's density in our DFT code, on VASP's structures and spins, in units of e. They are usually much smaller than formal charges.", "by_the_cell's_charge": {"0": {"guest": -1.26, "atom_that_it_replaces": -0.86, "nearest_neighbours": [{"element": "Ge", "count": 3, "mean_charge": 0.9, "in_the_perfect_crystal": 0.74}]}}}, "second_code": {"method": "Our DFT code repeated the stable states in r²SCAN+rVV10 as single points on VASP's structures and spins, with its own PAW files and its own energies of the elements. It then searched each for a lower electronic state, with the spin free and the atoms held. The structures, the band edges, any change in a larger supercell and any hydrogen-like estimate are taken from the first calculation, so those aren't checked.", "formation_energy_from_the_elements_in_mid_gap": {"VASP_eV": -1.25, "dft_eV": -1.12, "difference_as_percent": 10.2}, "search_by_charge": {"0": "It found no state more than 0.05 eV lower."}}}, "HSE06": {"method": {"name": "HSE06 supercell at one k-point, with the atoms relaxed from where r²SCAN+rVV10 left them after a search in PBEsol, and corrected for its size, with r²SCAN+rVV10's changes of energy in a larger supercell of 144 atoms at four k-points", "program": "Our DFT code, after the semilocal runs in VASP 6.6.1, with our own scripts for the search, the relaxations and the size correction", "known_error": "As it's run here, against 18 measured levels of s and p elements on a site (13 in Si or Ge), this method was 0.08 eV off on average, or 9% of the gap (36% at worst), and mostly too high, where guessing mid-gap is 32% off. That passed our mark. The tests of the method as it's run here weren't blind: the calculation, and our rules for which values count, were refined after results on those cases had been seen, though nothing was fitted to them."}, "values": {"host_band_gap_eV": 1.46, "stable_charges": [0], "transition_levels": []}}, "DD-RSH-CAM": {"method": {"name": "DD-RSH-CAM supercell at one k-point, with the atoms relaxed from where r²SCAN+rVV10 left them after a search in PBEsol, and corrected for its size, with r²SCAN+rVV10's changes of energy in a larger supercell of 144 atoms at four k-points", "program": "Our DFT code, after the semilocal runs in VASP 6.6.1, with our own scripts for the search, the relaxations and the size correction", "known_error": "As it's run here, against 16 measured levels of s and p elements on a site (13 in Si or Ge), this method was 0.10 eV off on average, or 10% of the gap (42% at worst), and mostly too high, where guessing mid-gap is 31% off. That passed our mark. It gave no value for 2 more. The tests of the method as it's run here weren't blind: the calculation, and our rules for which values count, were refined after results on those cases had been seen, though nothing was fitted to them."}, "values": {"host_band_gap_eV": 1.41, "stable_charges": [0], "transition_levels": []}}}, "agreement": "The functionals r²SCAN+rVV10, HSE06 and DD-RSH-CAM agree that this defect stays neutral, with no donor or acceptor level. These results aren't independent: the hybrids start from r²SCAN+rVV10's structures and spins, or from each other's, and try no other charge, and r²SCAN+rVV10 takes HSE06's band edges.", "formation_energy_from_the_elements_in_mid_gap": {"about": "The guest comes from its element at 0 K, and any atom that it replaces returns to its own, so no compound limits their chemical potentials. The Fermi level is in the middle of HSE06's gap, and each method has its own lowest charge there. The elements have r²SCAN's structures and magnetic orders in each method, but for weak moments and moves worth under 0.05 eV, and any change that r²SCAN found in a larger supercell is added in each. Unless it's noted otherwise, the r²SCAN and rev-vdW-DF2 values are VASP's, shifted by our DFT code's difference from it on single points in r²SCAN. The HSE06 value comes from the same code and supercells as its levels, with no dispersion forces. The rev-vdW-DF2 value comes from single points in VASP on r²SCAN's structures and spins, at each charge within 0.5 eV of the lowest in r²SCAN. HSE06's and rev-vdW-DF2's formation energies haven't been checked against measurements.", "r²SCAN+rVV10": {"program": "VASP, shifted towards our DFT code", "charge": 0, "energy_eV": -1.12}, "HSE06": {"program": "our DFT code", "charge": 0, "energy_eV": -1.02, "by_charge_with_fermi_level_at_valence_band_top_eV": {"0": -1.02}}, "rev-vdW-DF2": {"program": "VASP, shifted towards our DFT code", "charge": 0, "energy_eV": -1.14}, "agreement": {"on_the_sign": "they agree", "spread_eV": 0.12, "spread_as_percent_of_the_mean_size": 11}}, "explaining_quantities": {"about": "These are for the first supercell, and the charges that came out stable, except those whose energy is only an estimate. Each functional relaxes from the last one's structure, and stops once it's predicted to gain under 8 meV more (16 in r²SCAN, after its first step), so distances may be a few hundredths of an Å off its own minimum, or still the last one's. One k-point can split bonds that should be equal, by as much as 6% for a soft centre in a narrow gap, and so a splitting of that size doesn't show a real distortion. A guest's move off its site may be false too. Orbitals are Kohn–Sham ones at the supercell's one k-point, which misses the band edges, and count from that functional's own valence-band top with no correction for the cell's charge, so they aren't transition levels. The nearest atoms needn't all be bonded.", "host_band_edges_on_r²SCAN+rVV10's_structure_with_the_mean_potentials_aligned": {"r²SCAN+rVV10": {"valence_band_top_eV": 0.0, "conduction_band_bottom_eV": 1.1}, "HSE06": {"valence_band_top_eV": -0.16, "conduction_band_bottom_eV": 1.3}}, "host_static_permittivity_in_r²SCAN_principal_values": [17.0, 17.6, 21.9], "r²SCAN+rVV10": {"moments_and_shares": "within VASP's atomic spheres", "nearest_atoms_of_the_replaced_atom_Å": {"Ge": [2.44, 2.44, 2.44]}, "by_charge": {"0": {"nearest_atoms_Å": {"Ge": [2.0, 2.0, 2.01]}, "guest_off_its_site_Å": 0.51, "largest_move_of_a_host_atom_Å": 0.31, "the_cell's_moment_μB": 0, "highest_filled_orbital": {"eV": -0.19, "percent_on_the_guest": 1}, "lowest_empty_orbital": {"eV": 1.26, "percent_on_the_guest": 1}}}}, "HSE06": {"moments_and_shares": "Hirshfeld's and Voronoi's, in our DFT code", "nearest_atoms_of_the_replaced_atom_Å": {"Ge": [2.43, 2.43, 2.43]}, "by_charge": {"0": {"nearest_atoms_Å": {"Ge": [1.99, 1.99, 2.0]}, "guest_off_its_site_Å": 0.52, "largest_move_of_a_host_atom_Å": 0.31, "the_cell's_moment_μB": 0, "highest_filled_orbital": {"eV": -0.19, "percent_on_the_guest": 0}, "lowest_empty_orbital": {"eV": 1.63, "percent_on_the_guest": 1}}}}, "DD-RSH-CAM": {"moments_and_shares": "Hirshfeld's and Voronoi's, in our DFT code", "nearest_atoms_of_the_replaced_atom_Å": {"Ge": [2.44, 2.44, 2.44]}, "by_charge": {"0": {"nearest_atoms_Å": {"Ge": [1.97, 1.98, 1.99]}, "guest_off_its_site_Å": 0.53, "largest_move_of_a_host_atom_Å": 0.33, "the_cell's_moment_μB": 0, "highest_filled_orbital": {"eV": -0.17, "percent_on_the_guest": 0}, "lowest_empty_orbital": {"eV": 1.59, "percent_on_the_guest": 1}}}}}, "structure": {"host": {"relaxed_in": "r²SCAN+rVV10", "relaxed_by": "our DFT code", "cell": {"a": 5.879, "b": 5.879, "c": 11.485, "alpha": 101.76, "beta": 102.22, "gamma": 100.71}, "sites": [["Ge", "2i", 0.1277, 0.246, 0.1248], ["Ge", "2i", 0.2418, 0.616, 0.6208], ["Ge", "2i", 0.2437, 0.8702, 0.3798], ["Ge", "2i", 0.3627, 0.2547, 0.8678], ["Se", "2i", 0.2075, 0.697, 0.1512], ["Se", "2i", 0.2975, 0.8064, 0.8498], ["Se", "2i", 0.3033, 0.2989, 0.3545], ["S", "2i", 0.1889, 0.2112, 0.6502]], "starting_structure": "an ordered model of a disordered alloy, made by putting other elements into a structure from the Materials Project or the Crystallography Open Database and relaxing it with the learned potential PET-OMat"}, "defect_in_r²SCAN+rVV10": {"supercell_vectors_Å": [[-11.759, 0.017, -0.021], [3.539, -2.952, -10.849], [-3.71, -11.548, 0.007]], "the_16_nearest_atoms_from_the_guest_by_charge_Å": {"0": [["Ge", 0.59, -0.47, 1.85], ["Ge", 0.15, 1.91, -0.58], ["Ge", -1.87, -0.49, -0.57], ["Se", -2.67, -0.23, 1.86], ["Se", -0.25, 2.69, 1.85], ["Se", 0.84, -3.03, 1.71], ["Se", 3.16, -0.26, 1.71], ["Se", -2.03, -3.1, -0.41], ["Se", 2.69, 2.56, -0.39], ["Ge", 3.79, -0.66, -0.75], ["Ge", 1.32, -3.63, -0.75], ["Ge", 1.68, -1.47, -3.31], ["Ge", -1.76, 1.54, -3.28], ["Se", 1.61, 1.08, -3.55], ["Se", -3.14, 2.61, -0.39], ["S", -0.71, -1.83, -3.61]]}}}, "notes": {"on all the methods": ["Charges from +2 to −2 were calculated, in a supercell of 64 atoms whose images lie 11.8 Å apart. There, at one mean-value k-point, away from Γ, VASP relaxed 42 defect structures with PBEsol, and then, with r²SCAN+rVV10, the best at each charge that the defect held. A relaxation stops, often at its first step in the second functional, once it is predicted to gain under 4 meV more in the first or 8 meV in the second (16 after its first step), and that gain is counted. One that runs out of steps may have up to 50 meV left. The size correction (after Kumagai and Oba) uses a static permittivity of 17 to 22 by axis. Of the structures in PBEsol, 12 began from random distortions, at a charge of 0. Where PBEsol left other forms near the best there, the lowest few were relaxed in r²SCAN+rVV10 too. Last, one in PBEsol began from the best structure of a nearby charge. That stage found no clearly lower state that is counted.", "An electron that might trap itself beside it wasn't sought.", "Only the nearest neighbours are listed, so longer bonds may be left out.", "Every value leaves out spin–orbit coupling, which in r²SCAN+rVV10 hardly changes the host's gap.", "The host was relaxed with its symmetry kept. On a coarser k-mesh that both codes took, VASP's gap with the supercell's PAW files differs from our DFT code's in HSE06 by −0.006 eV (−0.4%), and in DD-RSH-CAM by +0.026 eV (+1.8%).", "DD-RSH-CAM's share of exact exchange comes from the electronic permittivity in r²SCAN, and wasn't made self-consistent. Fitted to the screening in the random-phase approximation on r²SCAN's bands, its inverse range is 1.24 Å⁻¹.", "The search can still miss a lower structure. In 91 settled defects of a random sample, twelve further random starting structures at each charge that they held lowered the least energy at some Fermi level by over 0.1 eV in 11, in r²SCAN's first supercell. The median of those falls was 0.4 eV (17% of the gap), and the largest 1.9 eV. Counting unstable charges too, 27 of 424 states fell by over 0.1 eV. This record's values include no such further random structures.", "To scale any error here, 0.1 eV is 6.9% of this crystal's gap in HSE06. The tests and other runs of ours that the methods' notes cite mostly used earlier builds of the programs."], "on r²SCAN+rVV10": ["Aligned by the mean electrostatic potential, HSE06's valence-band top lies 0.16 eV below r²SCAN+rVV10's, and its conduction-band bottom 0.19 eV above r²SCAN+rVV10's, whose gap is 1.10 eV with the supercell's settings. Unless it is said below, a deep level stays put while those edges move, so its depth changes by that edge's shift.", "With r²SCAN+rVV10, VASP also relaxed the states that are stable or nearly so in a larger supercell, of 144 atoms whose images lie 15.6 Å apart, and corrected them likewise. That changed their energies by −0.02 eV at 0. In that cell they and the perfect crystal were last relaxed with four k-points in place of one, which by itself changed their energies by up to 0.02 eV. The results include those changes, while the structures are the first cell's. Any other charge takes the change of the nearest one that was repeated. Counting from the valence-band top, the first cell alone gave no level in the gap.", "The defect is neutral at every Fermi level, with no level in the gap.", "At a charge of 0, it has 3 Ge at 2.00 Å, where S had 3 Ge at 2.44 Å, and lies 0.5 Å off the site.", "These energies put the crystal 31 meV per atom above its competing phases of other formulas, so it is taken as level with them, which narrows the chemical potentials' range or fixes them.", "With the Fermi level at the valence-band top, the formation energy is 2.83 eV at a charge of +2 and 3.79 eV at +1. By these runs those charges are never stable, and in a larger cell the defect may not keep them.", "O₂ is taken as no richer than at 1000 K and 1 bar, and all else is at 0 K.", "The chemical potentials rest on energies at 0 K in r²SCAN+rVV10, by our DFT code, of the elements, the host and any competing phases, each relaxed within its symmetry and searched for lower magnetic states in small cells. Those phases were picked from lists of known and predicted crystals by earlier calculations and learned potentials' estimates, so one may have been missed. Unmeasured cells that seem to be only the host with a little of the guest weren't counted.", "The formation energy depends only on the difference between the two chemical potentials, and other pairs may give the same."], "on HSE06": ["Our DFT code then relaxed the perfect cell and three of the defect's structures in HSE06, on the same lattice but without dispersion forces. The perfect cell's atoms moved by up to 0.02 Å, which gained 0.02 eV, and the defect's structures were given the same moves beforehand. The valence-band top and the gap of 1.47 eV are HSE06's by our DFT code for the crystal's own cell, whose atoms were relaxed likewise, but on a k-mesh and with its symmetry kept. That widened the gap by 0.01 eV.", "At each structure's end our DFT code searched for a lower electronic state, with the net spin free. The atoms were held in that search, so it can miss a state that is lower only once they have moved. For the states that count it found none more than 0.03 eV lower.", "With r²SCAN+rVV10, VASP also relaxed the states that are stable or nearly so in a larger supercell, of 144 atoms whose images lie 15.6 Å apart, and corrected them likewise. That changed their energies by −0.02 eV at 0. In that cell they and the perfect crystal were last relaxed with four k-points in place of one, which by itself changed their energies by up to 0.02 eV. HSE06 wasn't run in that cell, and its energies at those charges are given the same changes. Any other charge takes the change of the nearest one that was repeated.", "The defect is neutral at every Fermi level, with no level found in the gap. No positive state was found to be stable in the gap. No negative state was found to be stable in the gap.", "Counting from the valence-band top, the study from r²SCAN+rVV10's energies, in HSE06's gap of 1.46 eV on r²SCAN's structure, has no level in the gap.", "At a charge of 0, it has 3 Ge at 2.00 Å, where S had 3 Ge at 2.43 Å, and lies 0.5 Å off the site.", "The defect's own relaxation in HSE06 gained 0.04 eV at +2, 0.07 eV at +1 and 0.01 eV at 0."], "on DD-RSH-CAM": ["Our DFT code then relaxed the perfect cell and three of the defect's structures in DD-RSH-CAM, on the same lattice but without dispersion forces. The perfect cell's atoms moved by up to 0.02 Å, which gained 0.01 eV, and the defect's structures were given the same moves beforehand. The valence-band top and the gap of 1.41 eV are DD-RSH-CAM's by our DFT code for the crystal's own cell, whose atoms were relaxed likewise, but on a k-mesh and with its symmetry kept. That hardly changed the gap. DD-RSH-CAM's share of exact exchange falls from 100% at short range to 8% at long range, which is the inverse of the crystal's electronic permittivity, and is half way between at 0.4 Å.", "At each structure's end our DFT code searched for a lower electronic state, with the net spin free. The atoms were held in that search, so it can miss a state that is lower only once they have moved. For the states that count it found none more than 0.03 eV lower.", "With r²SCAN+rVV10, VASP also relaxed the states that are stable or nearly so in a larger supercell, of 144 atoms whose images lie 15.6 Å apart, and corrected them likewise. That changed their energies by −0.02 eV at 0. In that cell they and the perfect crystal were last relaxed with four k-points in place of one, which by itself changed their energies by up to 0.02 eV. DD-RSH-CAM wasn't run in that cell, and its energies at those charges are given the same changes. Any other charge takes the change of the nearest one that was repeated.", "The defect is neutral at every Fermi level, with no level found in the gap. No positive state was found to be stable in the gap. No negative state was found to be stable in the gap.", "Counting from the valence-band top, the study from r²SCAN+rVV10's energies, in HSE06's gap of 1.5 eV, has no level in the gap.", "At a charge of 0, it has 3 Ge at 1.98 Å, where S had 3 Ge at 2.43 Å, and lies 0.5 Å off the site.", "The defect's own relaxation in DD-RSH-CAM gained 0.05 eV at +2, 0.07 eV at +1 and 0.03 eV at 0."]}, "run_times": ["HSE06 single point, with a search for lower states, in our DFT code (64 atoms): 1,299 s on 8 vCPUs (Intel Xeon).", "HSE06 relaxation, with a search for lower states, in our DFT code, 4 runs (64 atoms): 769 to 2,131 s each on 8 vCPUs (AMD EPYC, Intel Xeon).", "HSE06 band edges of the host in our DFT code, 2 runs (16 atoms): 54 to 114 s each on 16 vCPUs (AMD EPYC, Intel Xeon).", "HSE06 relaxation of the host's own cell in our DFT code (16 atoms): 236 s on 8 vCPUs (Intel Xeon).", "DD-RSH-CAM single point, with a search for lower states, in our DFT code (64 atoms): 1,185 s on 8 vCPUs (Intel Xeon).", "DD-RSH-CAM relaxation, with a search for lower states, in our DFT code, 4 runs (64 atoms): 1,501 to 5,737 s each on 8 vCPUs (Intel Xeon).", "DD-RSH-CAM band edges of the host in our DFT code, 2 runs (16 atoms): 130 to 144 s each on 16 vCPUs (Intel Xeon).", "DD-RSH-CAM relaxation of the host's own cell in our DFT code (16 atoms): 495 s on 8 vCPUs (Intel Xeon).", "HSE06 single point of a reference in our DFT code, 2 runs (2 to 32 atoms): 10 to 114 s each on 8 vCPUs (AMD EPYC).", "r²SCAN+rVV10 single point, with a search for lower states, in our DFT code, 2 runs (64 atoms): 95 to 120 s each on 8 vCPUs (AMD EPYC, Intel Xeon).", "r²SCAN+rVV10 single point of a reference in our DFT code, 2 runs (2 to 32 atoms): 8 to 19 s each on 8 vCPUs (AMD EPYC)."]}